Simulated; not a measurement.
{"formula": "YTiGe4", "space_group": "Amm2", "property": "relaxed structure and formation energy", "method": {"name": "r²SCAN", "program": "dft", "known_error": "On alloys and other crystals with few anions or none in our tests, it missed measured formation enthalpies by 0.05 eV per atom and volumes by 1.5% on average. Its competing phases and elements may have used any of our builds. Put on one zero, their energies agreed within 0.13 meV per atom in nine of ten, but about one magnetic run in fifty ended in another state."}, "notes": ["The hull is built from a list of measured and predicted phases of these elements, in the same method. Most of those were relaxed by a learned potential and then loosely by DFT, which in a few left the potential's cell as it was.", "In our tests the cohesive energies of 22 transition metals missed by 0.4 eV per atom on average, and a compound carries its elements' errors in proportion.", "The states at the Fermi level are averaged over about 0.1 eV.", "A label such as Ge1 counts that element's sites, in the structure's order.", "The formation energy is relative to hcp Y (ferromagnetic in r²SCAN, unlike the real metal; the moments lower that metal by about 40 meV per Y atom), ω-Ti (lower in r²SCAN than its usual form) and diamond Ge.", "Our list of phases has no other structure of this formula, so none was compared."], "structure": {"cell": {"a": 3.767, "b": 3.794, "c": 15.678}, "sites": [["Y", "2a", 0, 0, 0], ["Ti", "2b", 0.5, 0, 0.215], ["Ge", "2a", 0, 0, 0.3488], ["Ge", "2a", 0, 0, 0.6775], ["Ge", "2b", 0.5, 0, 0.5722], ["Ge", "2b", 0.5, 0, 0.8469]], "relaxed_in": "r²SCAN", "before_relaxation": {"source": "a guess, made by putting other elements into a structure that a learned potential had relaxed, and scaling its cell", "space_group": "Amm2", "cell": {"a": 3.857, "b": 3.874, "c": 15.077}, "sites": [["Y", "2a", 0, 0, 0], ["Ti", "2b", 0.5, 0, 0.2085], ["Ge", "2a", 0, 0, 0.349], ["Ge", "2a", 0, 0, 0.6696], ["Ge", "2b", 0.5, 0, 0.5505], ["Ge", "2b", 0.5, 0, 0.8489]]}}, "values": {"formation_energy_eV_per_atom": -0.519, "energy_above_hull_meV_per_atom": 46, "cohesive_energy_eV_per_atom": 4.57, "band_gap_eV": 0.0, "states_at_fermi_level_per_eV_per_atom": 0.3, "unenhanced_sommerfeld_coefficient_mJ_per_K2_per_mol_of_atoms": 0.72, "density_g_per_cm3": 6.33, "volume_Å3_per_atom": 18.67, "magnetic_order": "none", "dimensions_of_bonding": 3, "is_polar": true, "nearest_neighbours_Å": {"Ge–Ge": 2.5, "Ti–Ge": 2.74, "Y–Ge": 2.9}, "neighbours": {"Y": "10 Ge at 2.90 to 3.37 Å", "Ti": "10 Ge at 2.74 to 2.93 Å", "Ge1": "4 Ge at 2.67 Å, 2 Ti at 2.82 Å and 2 Y at 3.04 Å", "Ge2": "2 Ge at 2.50 Å, 4 Ti at 2.74 Å and 2 Y at 3.37 Å [4 more Ge at 3.25 to 3.29 Å]", "Ge3": "2 Ge at 2.50 Å (98° apart), 4 Y at 2.90 Å and 2 Ti at 2.93 Å", "Ge4": "4 Ge at 2.67 Å, 2 Ti at 2.81 Å and 2 Y at 3.05 Å"}, "shortest_distances_of_other_pairs_Å": {"Y–Y": 3.77, "Ti–Ti": 3.77, "Y–Ti": 3.86}, "lowest_mixture_of_other_formulas": [{"formula": "Y3Ge5", "space_group": "Fdd2", "share_of_atoms": 0.444, "formation_energy_eV_per_atom": -0.774, "structure_is_from": "the Materials Project"}, {"formula": "Ti5Ge4", "space_group": "Pnma", "share_of_atoms": 0.3, "formation_energy_eV_per_atom": -0.737, "structure_is_from": "the Materials Project"}, {"formula": "Ge", "share_of_atoms": 0.256}], "energy_above_that_mixture_meV_per_atom": 46}, "notes_on_the_results": {"notes": ["DFT reaches this structure both by itself and after a learned potential has taken the relaxation's first steps. No distortion of lower symmetry was looked for, except any that an order of spins or orbitals brings, so the crystal may be unstable against one.", "No lower state came from starting with parallel or opposed spins."]}, "run_times": {"relaxation_and_ground_state": ["The learned potential PET-MAD, first guess at the structure, which DFT may not use (6 atoms): 11 s on 4 vCPUs (AMD EPYC).", "r²SCAN single point, 12 runs: from 7 s (6 atoms, 270 k-points, light settings) to 30 s (12 atoms, 160 k-points, spin-polarised, light settings) on 4 vCPUs (AMD EPYC), summing to 2.9 min.", "r²SCAN single point, 2 runs (12 atoms, spin-polarised, light settings): 17 s (192 k-points) and 18 s (168 k-points) on 16 vCPUs (AMD EPYC).", "r²SCAN relaxation, 2 runs (6 atoms): 12 s (128 k-points, 5 steps) and 21 s (320 k-points, 6 steps) on 4 vCPUs (AMD EPYC).", "r²SCAN relaxation (6 atoms, 800 k-points, 5 steps): 14 s on 16 vCPUs (AMD EPYC).", "r²SCAN single point with band energies (6 atoms, 432 k-points, bands at 302 k-points): 8 s on 16 vCPUs (AMD EPYC).", "Together these used 30 vCPU-minutes."]}}